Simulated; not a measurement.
{"formula": "Mn3Pd12As", "space_group": "P4/mmm", "property": "relaxed structure and formation energy", "method": {"name": "r²SCAN", "program": "dft", "known_error": "On magnetic metals in our tests, it missed measured formation enthalpies by 0.08 eV per atom and volumes by 2% on average. Its competing phases and elements may have used any of our builds. Put on one zero, their energies agreed within 0.13 meV per atom in nine of ten, but about one magnetic run in fifty ended in another state."}, "notes": ["A learned potential took the relaxation's first steps, and DFT finished it. No distortion of lower symmetry was looked for, except any that an order of spins or orbitals brings, so the crystal may be unstable against one.", "The hull is built from a list of measured and predicted phases of these elements, in the same method. Most of those were relaxed by a learned potential and then loosely by DFT, which in a few left the potential's cell as it was.", "In our tests the cohesive energies of 22 transition metals missed by 0.4 eV per atom on average, and a compound carries its elements' errors in proportion.", "The states at the Fermi level are averaged over about 0.1 eV.", "A label such as Mn1 counts that element's sites, in the structure's order.", "Our list of phases has no other structure of this formula, so none was compared.", "r²SCAN can give a metal moments that are too large, or that the real one lacks, and can choose the wrong order."], "caution": "Some of these results are doubtful; see the notes after them.", "structure": {"cell": {"a": 3.907, "c": 15.619}, "sites": [["Mn", "1a", 0, 0, 0], ["Mn", "2g", 0, 0, 0.2479], ["Pd", "1c", 0.5, 0.5, 0], ["Pd", "1d", 0.5, 0.5, 0.5], ["Pd", "2h", 0.5, 0.5, 0.2498], ["Pd", "4i", 0, 0.5, 0.1243], ["Pd", "4i", 0, 0.5, 0.3749], ["As", "1b", 0, 0, 0.5]], "relaxed_in": "r²SCAN", "before_relaxation": {"source": "a calculated one from the Alexandria database", "space_group": "P4/mmm", "cell": {"a": 3.932, "c": 15.74}, "sites": [["Mn", "1a", 0, 0, 0], ["Mn", "2g", 0, 0, 0.2472], ["Pd", "1c", 0.5, 0.5, 0], ["Pd", "1d", 0.5, 0.5, 0.5], ["Pd", "2h", 0.5, 0.5, 0.2497], ["Pd", "4i", 0, 0.5, 0.1243], ["Pd", "4i", 0, 0.5, 0.3742], ["As", "1b", 0, 0, 0.5]]}}, "values": {"formation_energy_eV_per_atom": -0.325, "energy_above_hull_meV_per_atom": 57, "cohesive_energy_eV_per_atom": 4.18, "band_gap_eV": 0.0, "states_at_fermi_level_per_eV_per_atom": 0.64, "unenhanced_sommerfeld_coefficient_mJ_per_K2_per_mol_of_atoms": 1.51, "density_g_per_cm3": 10.57, "volume_Å3_per_atom": 14.9, "magnetic_order": "ferromagnetic", "kind_of_order_is_decided_in_this_method": false, "net_moment_μB_per_formula_unit": 14.91, "dimensions_of_bonding": 3, "is_polar": false, "nearest_neighbours_Å": {"Mn–Pd": 2.75, "Pd–Pd": 2.75, "Pd–As": 2.76}, "neighbours": {"Mn1 and Mn2": "12 Pd at 2.75 to 2.78 Å [cuboctahedron]", "Pd1, Pd3 and Pd4": "8 Pd at 2.75 to 2.77 Å and 4 Mn at 2.75 to 2.76 Å [cuboctahedron]", "Pd2": "4 As at 2.76 Å and 8 Pd at 2.76 Å", "Pd5": "8 Pd at 2.76 Å, 2 As at 2.76 Å and 2 Mn at 2.78 Å", "As": "12 Pd at 2.76 Å [AsPd₁₂ cuboctahedron]"}, "shortest_distances_of_other_pairs_Å": {"Mn–Mn": 3.87}, "lowest_mixture_of_other_formulas": [{"formula": "Mn3Pd11", "space_group": "Cmmm", "share_of_atoms": 0.438, "formation_energy_eV_per_atom": -0.321, "structure_is_from": "our own calculations"}, {"formula": "MnPd5As", "space_group": "P4/mmm", "share_of_atoms": 0.438, "formation_energy_eV_per_atom": -0.448, "structure_is_from": "OQMD"}, {"formula": "MnPd3", "space_group": "I4/mmm", "share_of_atoms": 0.125, "formation_energy_eV_per_atom": -0.364, "structure_is_from": "the Materials Project"}], "energy_above_that_mixture_meV_per_atom": 57}, "notes_on_the_results": {"notes": ["Through its 4 As, Pd2 shares edges with 12 Pd, and corners with 20 Pd (Pd–As–Pd 120 to 180°). Through its 2 As, Pd5 shares edges with 3 Pd, and corners with 16 Pd (Pd–As–Pd 60 to 180°). That count leaves out Mn.", "The formation energy is relative to antiferromagnetic δ-Mn (lower in r²SCAN than its usual form), fcc Pd (ferromagnetic in r²SCAN, unlike the real metal; the moments lower that metal by about 10 meV per Pd atom) and black As (not its usual form).", "The magnetic order is undecided, since the lowest states are too close to rank with confidence."]}, "run_times": {"relaxation_and_ground_state": ["The learned potential PET-OMat, first guess at the structure, which DFT may not use (16 atoms): 12 s on 4 vCPUs (AMD EPYC).", "r²SCAN single point, 5 runs (16 atoms, spin-polarised): from 30 s (32 k-points) to 75 s (196 k-points, light settings) on 4 vCPUs (Intel Xeon), summing to 4.3 min.", "r²SCAN single point, 16 runs (spin-polarised): from 18 s (16 atoms, 256 k-points, light settings) to 2.8 min (32 atoms, 128 k-points, light settings) on 16 vCPUs, summing to 16 min.", "r²SCAN relaxation (16 atoms, 196 k-points, spin-polarised, 4 steps): 22 s on 16 vCPUs (Intel Xeon).", "r²SCAN single point with band energies (16 atoms, 1,152 k-points, bands at 111 k-points, spin-polarised): 1.8 min on 16 vCPUs (Intel Xeon).", "Together these used 5.2 vCPU-hours."]}}